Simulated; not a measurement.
{"formula": "MnFeSb", "space_group": "Pnma", "property": "orbital make-up of the electronic states", "method": {"name": "r²SCAN, with Löwdin's projections of the states", "program": "our DFT code", "known_error": "In our tests on 61 crystals, our DFT code and VASP agreed within 0.05 eV on a centre and 1 point on a share nine times in ten, but another choice of orbitals often changes a share by 10 to 60% of itself, and typically moves a centre by 0.1 eV, or by 0.3 for an early metal's d and 0.7 for a metal's p."}, "notes": ["Our DFT code projects the states on free atoms' orbitals, made orthogonal by Löwdin's method, and our own script averages over energy, so counts and shares are approximate.", "A shell's centre is the mean energy of the middle 80% of its filled states, over all its element's atoms, and its marks are the means around their 10% and 90% points. Its count includes its share of the bonds, so a formally empty shell has one too.", "Energies are from the Fermi level, and states are counted down to −12 eV, or −17 for Sb 5s and Sb 5p. A shell may have gaps between its marks, so its centre is a mean and needn't be a level. Weight in a distant band can pull a mark far out, and the centre too.", "Densities of states are of both spins, and are converged to about 5%, except beside narrow peaks and in dips. Those at the Fermi level are averaged over about 0.1 eV, so beside a steep edge they take in its tail.", "The rest of the states lies in shells that aren't named, such as most elements' outer s, or in no orbital, as between the atoms. Most metals' empty p shells aren't projected on, so their neighbours' counts and shares take in part of that weight.", "These states are calculated without spin–orbit coupling, which would split Sb 5p.", "The remaining notes are on the crystal's structure and ground state.", "r²SCAN puts the magnetic metals Cr, Fe and Co too low in energy beside many of their compounds, so one that has been made can seem unstable, most of all where that element is among its competing phases.", "A non-collinear magnetic order, of which none was calculated, may be lower.", "r²SCAN can give a metal moments that are too large, or that the real one lacks, and can choose the wrong order.", "r²SCAN's large moments on Mn made several metals' volumes over 5% too large in our tests."], "caution": "The crystal's structure or ground state is in some doubt; see the notes after the results.", "structure": {"cell": {"a": 8.297, "b": 3.904, "c": 6.585}, "sites": [["Mn", "4c", 0.1057, 0.25, 0.1873], ["Fe", "4c", 0.4094, 0.25, 0.0026], ["Sb", "4c", 0.1475, 0.25, 0.7719]], "relaxed_in": "r²SCAN", "starting_structure": "a calculated one from the Alexandria database"}, "values": {"filled_shells": {"Mn 3d": {"electrons_per_atom": 5.6, "centre_eV": -3.33, "lower_mark_eV": -4.7, "upper_mark_eV": -1.4}, "Fe 3d": {"electrons_per_atom": 6.9, "centre_eV": -2.6, "lower_mark_eV": -4.6, "upper_mark_eV": -0.8}, "Sb 5s": {"electrons_per_atom": 1.7, "centre_eV": -10.35, "lower_mark_eV": -11.4, "upper_mark_eV": -5.9}, "Sb 5p": {"electrons_per_atom": 4.0, "centre_eV": -3.85, "lower_mark_eV": -6.1, "upper_mark_eV": -1.2}}, "states_at_the_fermi_level_per_eV_per_atom": 0.32, "mean_states_per_eV_per_atom_in_ranges_from_the_fermi_level": {"−1.5 to 0 eV": 0.72, "−0.3 to 0 eV": 0.41, "0 to 0.3 eV": 0.36, "0 to 1.5 eV": 0.76}, "shares_at_the_fermi_level_percent": {"Fe 3d": 45, "Mn 3d": 22, "Sb 5p": 21, "Sb 5s": 1, "the rest": 11}, "states_at_the_fermi_level_per_eV_per_atom_of_its_element": {"Mn 3d": 0.21, "Fe 3d": 0.43, "Sb 5s": 0.012, "Sb 5p": 0.2}}, "ground_state": {"method": "r²SCAN", "program": "our DFT code", "energy_above_hull_meV_per_atom": 119, "magnetic_order": "ferrimagnetic"}, "notes_on_the_results": {"notes": ["Within 1.5 eV of the Fermi level the density of states, per eV and atom and averaged over about 0.1 eV, is highest (1.25) at the upper end of that range. Within 1.5 eV of the Fermi level it is lowest (0.31) at +0.05 eV.", "The remaining notes are on the crystal's structure and ground state.", "In its magnetic order, a distortion shifts atoms by up to 0.03 Å, which is averaged out in the structure that is given."]}, "run_times": {"this_property": ["Our DFT code, r²SCAN single point with density of states (12 atoms, 270 k-points, 1,360-point k-mesh for the density of states, spin-polarised): 2.9 min on 16 vCPUs (Intel Xeon)."]}}